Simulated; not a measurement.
{"formula": "Cr3RuRh2", "space_group": "P4/mmm", "property": "plasma frequency and Fermi velocity", "method": {"name": "r²SCAN", "program": "The DFT code and BoltzTraP2 26.3.1", "known_error": "In our tests on 28 metals, its plasma frequencies missed the measured ones by 13% in the median and were mostly too high, most of all in the magnets Fe and FeSn, at 1.7 and 2.6 times the measured."}, "notes": ["The sums over the Fermi surface are at 300 K, without spin–orbit coupling. The plasma frequency is Drude's, unscreened. All electrons are taken to have one mean free path λ, which isn't calculated. Correlations that make electrons heavier are left out.", "These are the figures of the magnetic order that is given, and can change much with that order.", "The remaining notes are on the crystal's structure and ground state.", "r²SCAN puts the magnetic metals Cr, Fe and Co too low in energy beside many of their compounds, so one that has been made can seem unstable, most of all where that element is among its competing phases.", "r²SCAN can give a metal moments that are too large, or that the real one lacks, and can choose the wrong order.", "r²SCAN's large moments on Cr made several metals' volumes over 5% too large in our tests."], "caution": "Some of these results are doubtful; see the notes after them.", "values": {"plasma_frequency_eV": 4.8, "rms_fermi_velocity_1e5_m_per_s": 3.24, "resistivity_times_mean_free_path_1e-16_ohm_m2": 7.76, "lowest_plasma_frequency_eV": 4.44, "highest_plasma_frequency_eV": 4.97, "resistivity_times_mean_free_path_along_best_axis_1e-16_ohm_m2": 7.28, "resistivity_times_mean_free_path_along_worst_axis_1e-16_ohm_m2": 8.93}, "structure": {"cell": {"a": 2.714, "c": 11.007}, "sites": [["Cr", "1a", 0, 0, 0], ["Cr", "2g", 0, 0, 0.3341], ["Ru", "1d", 0.5, 0.5, 0.5], ["Rh", "2h", 0.5, 0.5, 0.1677]], "relaxed_in": "r²SCAN", "starting_structure": "a calculated one from the Alexandria database"}, "ground_state": {"method": "r²SCAN", "program": "dft", "energy_above_hull_meV_per_atom": 66, "magnetic_order": "antiferromagnetic"}, "notes_on_the_results": {"notes": ["The plasma frequency is 4.97 eV in the ab plane and 4.44 along c, with a root mean square of 4.80. On their own k-mesh, these sums have 1.14 states per eV and atom at the Fermi level.", "The resistivity times λ is 7.28 × 10⁻¹⁶ Ω m² in the ab plane and 8.93 along c, with a harmonic mean of 7.76.", "A check of the slopes at some points suggests that the interpolation makes the plasma frequency about 3% too low."]}, "run_times": {"this_property": ["r²SCAN single point with band energies, 65 runs (12 atoms, 588 k-points, spin-polarised): from 10 s (bands at 56 k-points) to 84 s (bands at 420 k-points) on 16 vCPUs, summing to 41 min.", "BoltzTraP2, band interpolation and Boltzmann transport, 5 runs (12 atoms): from 7 s (32 bands, 56 irreducible k-points) to 48 s (34 bands, 2,052 irreducible k-points) on 4 vCPUs (AMD EPYC), summing to 88 s.", "BoltzTraP2, band interpolation and Boltzmann transport, 2 runs (12 atoms, 34 bands): 2.9 min (5,525 irreducible k-points) and 31 min (15,120 irreducible k-points) on 32 vCPUs.", "Together these used 29 vCPU-hours."]}}